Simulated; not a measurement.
{"conductor": "TiN (rock salt)", "space_group": "Fm-3m (225)", "shape": "a free-standing (100) film", "atoms_in_the_bare_cut's_repeat": "Ti4N4", "nominal_thickness_nm_at_r²SCAN's_lattice": 0.85, "series": ["The (100) films of TiN (rock salt)"], "about": "The ballistic conductance counts the channels that are open along the current, with the atoms at rest. It's the most that this perfect periodic structure could pass, with ideal contacts, and isn't a resistivity: a real line conducts far less once it's longer than a mean free path, and roughness can scatter its surface's states most.", "method": "Plane-wave PAW DFT in VASP, in r²SCAN, PBEsol and RPBE, at 450 eV, with the datasets N and Ti_pv, about 15 Å of vacuum and no dipole correction. The structure is r²SCAN's, and in PBEsol and RPBE it's scaled evenly to that method's own bulk volume, without being relaxed again. The self-consistent run, which gives the work function, has a Gaussian smearing of 0.06 eV, and k-points that span 60 Å or more. In its fixed potential we took the bands and their slopes at 880 k-points in r²SCAN, on a mesh that is 3 times as fine near the Fermi level. Our own script then continued each level linearly across its cell of that mesh, found the chemical potential at 300 K, and averaged the number of open channels over the electrons' energies. The bulk's values are calculated likewise, along the same direction. The nominal thickness is that of a layer that holds the conductor's atoms at the bulk's mean volume for an atom. The excess energy is at 0 K, over as much of the bulk crystal as its atoms make. 1 fΩ m² is 10⁻¹⁵ Ω m², and one quantum is 77.5 µS.", "structure_found_by": "It's a flat cut through the crystal. It keeps r²SCAN's bulk lattice along its plane, in the shortest repeat. PBEsol relaxed all its atoms, both as cut and from a shaken start with no symmetry. The shaken one ended no lower, to within 5 meV, so r²SCAN then relaxed the other. Longer repeats and other packings weren't searched, so it needn't be the lowest form, and a real film might reconstruct or break up. r²SCAN's relaxation has 0.1 eV of smearing, and k-points that span 40 Å or more. With those it also tried a start with parallel moments and one with mixed signs. No moment of 0.1 μB stayed that lowers the cell by 3 meV, so the final runs start with no spin.", "tests": "Our sums gave free electrons' exact conductance within 1% in one, two and three dimensions, but they can miscount at a node or a small gap, usually upwards, unless the mesh there is very fine. Several metals' bulk conductances are within about 1% of those that a second code, our DFT code, gave by another method, and CoSi's and CuAl2's within 3%. A finer mesh moved most tested bulks' by at most about 1%. In seven films, of Cu, Ru, Mo, NiAl, MoP, CoSi and NbAs, a cutoff of 600 eV, 5 Å more vacuum, denser k-points or a finer mesh for the bands moved r²SCAN's conductance by at most 1.1%, its excess energy by 0.4% and its work function by 0.03 eV (0.7%). ", "lab_check": "The conductance hasn't been checked against measurements. The work functions missed our check, on 24 clean faces of ten elements, in films of 1.5 nm or more, against Derry, Kern and Worth's recommended values (as arXiv:1902.07811 quotes them). On average r²SCAN's were 0.28 eV (5.9%) off, PBEsol's 0.20 eV (4.2%) and RPBE's 0.41 eV (8.7%), mostly too low, where our mark was 5%. Their changes between faces were 38 to 43% off, against a mark of 35%, though about 89% had the right sign.", "results": {"r²SCAN": {"ballistic_conductance_along": {"[011]": {"in_quanta_of_2e2_over_h_per_nm_of_width": 13.9, "per_area_of_the_cross_section_per_fOhm_m2": 1.27, "the_bulk's_per_fOhm_m2": 1.26, "over_the_bulk's": 1.01, "quanta_with_the_chemical_potential_shifted_by_eV": {"-0.2": 11.3, "-0.1": 12.0, "+0.1": 15.1, "+0.2": 15.9}, "conductivity_over_the_bulk's_if_all_states_had_one_lifetime": 0.856}, "[001]": {"in_quanta_of_2e2_over_h_per_nm_of_width": 12.2, "per_area_of_the_cross_section_per_fOhm_m2": 1.12, "the_bulk's_per_fOhm_m2": 1.13, "over_the_bulk's": 0.991, "quanta_with_the_chemical_potential_shifted_by_eV": {"-0.2": 9.88, "-0.1": 10.5, "+0.1": 13.3, "+0.2": 14.2}, "conductivity_over_the_bulk's_if_all_states_had_one_lifetime": 0.856}}, "density_of_states_at_the_chemical_potential_per_eV_and_atom_of_the_conductor": 0.587, "the_bulk's_density_of_states": 0.409, "work_function_eV": 2.64, "excess_energy_eV_per_atom": 0.216, "excess_energy_per_nominal_surface_J_m2": 1.54}, "PBEsol": {"lengths_scaled_by": 0.9933, "ballistic_conductance_along": {"[011]": {"in_quanta_of_2e2_over_h_per_nm_of_width": 14.0, "per_area_of_the_cross_section_per_fOhm_m2": 1.29, "the_bulk's_per_fOhm_m2": 1.27, "over_the_bulk's": 1.01, "quanta_with_the_chemical_potential_shifted_by_eV": {"-0.2": 11.5, "-0.1": 12.1, "+0.1": 15.2, "+0.2": 16.0}, "conductivity_over_the_bulk's_if_all_states_had_one_lifetime": 0.856}, "[001]": {"in_quanta_of_2e2_over_h_per_nm_of_width": 12.2, "per_area_of_the_cross_section_per_fOhm_m2": 1.13, "the_bulk's_per_fOhm_m2": 1.13, "over_the_bulk's": 0.994, "quanta_with_the_chemical_potential_shifted_by_eV": {"-0.2": 9.98, "-0.1": 10.5, "+0.1": 13.5, "+0.2": 14.4}, "conductivity_over_the_bulk's_if_all_states_had_one_lifetime": 0.856}}, "density_of_states_at_the_chemical_potential_per_eV_and_atom_of_the_conductor": 0.6, "the_bulk's_density_of_states": 0.404, "work_function_eV": 2.83, "excess_energy_eV_per_atom": 0.214, "excess_energy_per_nominal_surface_J_m2": 1.55}, "RPBE": {"lengths_scaled_by": 1.0095, "ballistic_conductance_along": {"[011]": {"in_quanta_of_2e2_over_h_per_nm_of_width": 13.8, "per_area_of_the_cross_section_per_fOhm_m2": 1.25, "the_bulk's_per_fOhm_m2": 1.23, "over_the_bulk's": 1.02, "quanta_with_the_chemical_potential_shifted_by_eV": {"-0.2": 11.2, "-0.1": 11.9, "+0.1": 15.1, "+0.2": 15.9}, "conductivity_over_the_bulk's_if_all_states_had_one_lifetime": 0.862}, "[001]": {"in_quanta_of_2e2_over_h_per_nm_of_width": 12.1, "per_area_of_the_cross_section_per_fOhm_m2": 1.1, "the_bulk's_per_fOhm_m2": 1.1, "over_the_bulk's": 0.997, "quanta_with_the_chemical_potential_shifted_by_eV": {"-0.2": 9.79, "-0.1": 10.4, "+0.1": 13.3, "+0.2": 14.3}, "conductivity_over_the_bulk's_if_all_states_had_one_lifetime": 0.862}}, "density_of_states_at_the_chemical_potential_per_eV_and_atom_of_the_conductor": 0.64, "the_bulk's_density_of_states": 0.44, "work_function_eV": 2.63, "excess_energy_eV_per_atom": 0.154, "excess_energy_per_nominal_surface_J_m2": 1.08}}, "agreement_on_the_conductance_per_area": {"[011]": {"range_across_methods_as_percent_of_their_mean": 3, "it_is": "within 3% of the bulk's in at least one method"}, "[001]": {"range_across_methods_as_percent_of_their_mean": 3, "it_is": "within 3% of the bulk's in at least one method"}}, "inside_the_film": {"about": "In r²SCAN. The shares of the conductance along [011] weigh each state by its projections on the atoms' spheres, which favour d orbitals.", "layers": 4, "spacings_of_the_top_layers_in_the_bulk_and_here_A": [[2.117, 2.088], [2.117, 2.105], [2.117, 2.088]], "percent_of_the_conductance_by_layer_from_the_top": [["TiN", 24.5], ["TiN", 25.5], ["TiN", 25.5], ["TiN", 24.5]]}, "structure_in_r²SCAN": {"repeat_A": [[2.9943, 0.0, 0.0], [0.0, 2.9943, 0.0]], "currents'_directions": {"[011]": [1.0, 0.0, 0.0], "[001]": [0.707, 0.707, 0.0]}, "atoms_A": [["N", 0.0, 0.0, 7.478], ["Ti", 1.497, 1.497, 7.64], ["N", 1.497, 1.497, 9.609], ["Ti", 0.0, 0.0, 9.685], ["N", 0.0, 0.0, 11.791], ["Ti", 1.497, 1.497, 11.715], ["N", 1.497, 1.497, 13.922], ["Ti", 0.0, 0.0, 13.76]]}, "run_times": ["r²SCAN relaxation of a bulk crystal, in VASP, 2 runs (2 atoms): 19 to 41 s each on 16 vCPUs (AMD EPYC).", "r²SCAN bands of a bulk crystal, in VASP (2 atoms): 343 s on 16 vCPUs (Intel Xeon).", "PBEsol relaxation of a bulk crystal, in VASP, 2 runs (2 atoms): 12 to 13 s each on 16 vCPUs (AMD EPYC, Intel Xeon).", "PBEsol bands of a bulk crystal, in VASP (2 atoms): 87 s on 16 vCPUs (Intel Xeon).", "RPBE relaxation of a bulk crystal, in VASP, 2 runs (2 atoms): 11 to 15 s each on 16 vCPUs (AMD EPYC, Intel Xeon).", "RPBE bands of a bulk crystal, in VASP (2 atoms): 105 s on 16 vCPUs (Intel Xeon).", "PBEsol relaxation of a film, in VASP, 2 runs (8 atoms): 97 to 303 s each on 16 vCPUs (AMD EPYC, Intel Xeon).", "r²SCAN relaxation of a film, in VASP (8 atoms): 218 s on 16 vCPUs (AMD EPYC).", "r²SCAN single point of a film, in VASP, 2 runs (8 atoms): 213 to 223 s each on 16 vCPUs (AMD EPYC).", "r²SCAN bands of a film, in VASP (8 atoms): 2,101 s on 16 vCPUs (AMD EPYC).", "r²SCAN single point of a bulk crystal, in VASP (2 atoms): 57 s on 16 vCPUs (Intel Xeon).", "PBEsol bands of a film, in VASP (8 atoms): 714 s on 16 vCPUs (Intel Xeon).", "PBEsol single point of a bulk crystal, in VASP (2 atoms): 21 s on 16 vCPUs (Intel Xeon).", "RPBE bands of a film, in VASP (8 atoms): 883 s on 16 vCPUs (AMD EPYC).", "RPBE single point of a bulk crystal, in VASP (2 atoms): 18 s on 16 vCPUs (Intel Xeon)."]}